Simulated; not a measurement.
{"material": "Au(001) on YB₆(111) (calcium hexaboride structure)", "family": "metal films on borides", "design": {"metal": "Au(001)", "substrate": "YB6(111)"}, "interface": "Au(001) on YB₆(111) (calcium hexaboride structure)", "metal_structure": "fcc", "model": "A clean film on a clean face, at 0 K. It is strained to a common cell with at least six of its atoms to a layer, and never to a smaller one or a multiple of that, even where the two lattices match, so it usually meets the face at many different sites. The work of adhesion is the work to part them, or twice the metal's surface energy if that is less. The contact angle follows from it by the Young–Dupré equation.", "method": "r²SCAN+rVV10 with PAW at 450 eV, in the DFT code. The learned potential PET-MAD searched for the face's reconstruction and the film's placing, and DFT relaxed the lowest that it found, with the ceramic's lower half held and the film's outer layers rigid. There is no dipole correction. Each material's crystal and surface energy, and an insulator's band edges, were calculated once beforehand, and aren't among this design's timed runs.", "check_against_measurements": {"summary": "The work of adhesion was compared with published wetting, mostly read at second hand (Samsonov 1973, Passerone 2006 and 2007, and others). Nearly all is of liquid drops, whose works were divided by 0.78, the median ratio of the liquids' measured tensions to the calculated surface energies. On 18 pairs, changes were 1.21 J/m² off, against 1.36 for predicting none. All 18 were calculated to wet fully, though 13 were measured at over 90°, perhaps on oxidised faces. Each value is then twice the metal's surface energy, whatever the substrate. With one disputed pair, Cu on TiB₂, the method is no better than predicting no change. The height is unchecked. Those pairs are all on TiB₂, ZrB₂ and HfB₂, so the other borides are unchecked, as are films of Sb, Bi and compounds.", "properties": {"work of adhesion": {"bar": "missed, with an error in a change of 1.21 J/m² where at most 0.45 was allowed, and 55% of signs right where 80% were needed", "least_change_taken_as_resolved": "1.3 J/m²"}}}, "work_of_adhesion_J_per_m2": 1.97, "work_to_part_J_per_m2": 1.97, "work_to_part_before_sides_relax_J_per_m2": 2.38, "work_to_part_by_PET_MAD_J_per_m2": 1.44, "given_back_as_sides_relax_J_per_m2": {"film": 0.07, "ceramic": 0.35}, "contact_angle_degrees": 66, "metal_surface_energy_J_per_m2": 1.39, "ceramic_surface_energy_mean_of_both_faces_J_per_m2": 1.6, "first_layer_above_highest_ceramic_atom_angstrom": 1.76, "first_layer_to_nearest_ceramic_atom": {"Au–B": {"least_angstrom": 2.21, "mean_angstrom": 2.28, "film_atoms": 10, "film_atoms_near_the_least": 10, "near_means_within_angstrom": 0.35}, "Au–Y": {"least_angstrom": 2.98, "mean_angstrom": 3.19, "film_atoms": 10, "film_atoms_near_the_least": 8, "near_means_within_angstrom": 0.35}}, "in_the_top_angstrom_of_a_cell_of_the_bare_face": "6 B and 1 Y", "area_angstrom2": 86.7, "film_principal_strains": [0.0352, -0.0039], "angle_as_laid_between_film_shortest_in_plane_bond_and_face_shortest_repeat_degrees": 0.0, "k_mesh": [5, 2, 1], "crystals": ["YB₆ is indexed in Pm-3m, with a = 4.084 Å, as DFT relaxed it. It started from the Materials Project's entry mp-2203, which PET-MAD relaxed first."], "structure_relaxed_by_PET_MAD": {"cell_angstrom": [[5.776, 0.0, 0.0], [2.888, 15.007, 0.0], [0.0, 0.0, 27.056]], "elements": ["B", "B", "B", "B", "B", "B", "B", "B", "B", "Y", "Y", "Y", "B", "B", "B", "B", "B", "B", "B", "B", "B", "B", "B", "B", "B", "B", "B", "B", "B", "B", "Y", "Y", "Y", "B", "B", "B", "B", "B", "B", "B", "B", "B", "B", "B", "B", "B", "B", "B", "B", "B", "B", "Y", "Y", "Y", "B", "B", "B", "B", "B", "B", "B", "B", "B", "B", "B", "B", "B", "B", "B", "B", "B", "B", "Y", "Y", "Y", "B", "B", "B", "B", "B", "B", "B", "B", "B", "Au", "Au", "Au", "Au", "Au", "Au", "Au", "Au", "Au", "Au", "Au", "Au", "Au", "Au", "Au", "Au", "Au", "Au", "Au", "Au", "Au", "Au", "Au", "Au", "Au", "Au", "Au", "Au", "Au", "Au", "Au", "Au", "Au", "Au", "Au", "Au", "Au", "Au", "Au", "Au"], "positions_angstrom": [[3.692, 4.54, 5.501], [6.58, 9.542, 5.501], [3.692, 14.544, 5.501], [2.086, 4.538, 5.502], [4.974, 9.541, 5.502], [7.862, 14.543, 5.502], [5.777, 0.928, 5.5], [2.888, 5.93, 5.5], [5.777, 10.932, 5.5], [2.886, 1.671, 6.113], [5.774, 6.673, 6.113], [2.886, 11.676, 6.113], [4.915, 3.833, 6.274], [2.027, 8.835, 6.274], [4.915, 13.837, 6.274], [0.862, 3.832, 6.275], [3.75, 8.835, 6.275], [6.638, 13.837, 6.275], [5.776, 2.34, 6.273], [2.888, 7.342, 6.273], [5.776, 12.345, 6.273], [0.869, 2.832, 7.724], [3.757, 7.835, 7.724], [6.645, 12.837, 7.724], [4.907, 2.833, 7.724], [2.018, 7.835, 7.724], [4.907, 12.837, 7.724], [5.776, 4.338, 7.724], [2.888, 9.341, 7.724], [5.776, 14.343, 7.724], [5.776, 0.007, 8.303], [2.888, 5.01, 8.303], [5.776, 10.012, 8.303], [2.018, 2.17, 8.683], [4.906, 7.172, 8.683], [7.794, 12.174, 8.683], [3.758, 2.17, 8.683], [6.646, 7.172, 8.683], [3.758, 12.174, 8.683], [2.888, 0.663, 8.683], [5.776, 5.665, 8.683], [2.888, 10.667, 8.683], [3.763, 1.168, 10.115], [6.646, 6.177, 10.083], [3.761, 11.171, 10.108], [2.018, 1.165, 10.117], [4.909, 6.174, 10.084], [7.794, 11.169, 10.109], [2.888, 2.677, 10.09], [5.776, 7.687, 10.088], [2.888, 12.681, 10.117], [5.804, 3.243, 10.7], [2.905, 8.264, 10.72], [5.782, 13.388, 10.972], [4.904, 0.516, 11.102], [2.027, 5.525, 11.004], [4.905, 10.507, 11.076], [0.876, 0.513, 11.103], [3.75, 5.523, 11.004], [6.649, 10.505, 11.076], [2.886, 4.016, 11.002], [5.776, 9.002, 11.044], [2.888, 14.004, 11.094], [3.756, 4.516, 12.415], [6.651, 9.449, 12.492], [3.766, 14.504, 12.537], [2.02, 4.518, 12.417], [4.902, 9.449, 12.492], [7.789, 14.506, 12.537], [5.779, 1.015, 12.558], [2.889, 6.013, 12.45], [5.778, 11.003, 12.524], [2.897, 1.702, 12.881], [5.778, 6.563, 12.766], [2.891, 11.319, 12.88], [4.958, 3.905, 13.307], [2.051, 8.767, 13.434], [4.909, 13.866, 13.562], [0.818, 3.908, 13.313], [3.727, 8.767, 13.436], [6.644, 13.867, 13.563], [5.777, 2.427, 13.438], [2.888, 7.256, 13.528], [5.775, 12.338, 13.561], [7.196, 15.256, 15.377], [10.147, 15.258, 15.37], [10.142, 18.102, 15.279], [10.119, 21.666, 15.339], [10.099, 24.562, 15.442], [10.147, 27.398, 15.28], [7.199, 18.101, 15.281], [7.212, 21.664, 15.336], [13.011, 24.558, 15.445], [12.967, 27.396, 15.285], [5.78, 13.891, 17.519], [8.669, 13.898, 17.438], [8.667, 16.863, 17.464], [8.667, 19.951, 17.27], [8.666, 22.924, 17.496], [8.665, 25.939, 17.479], [11.554, 16.943, 17.466], [11.556, 19.868, 17.223], [11.555, 22.906, 17.548], [11.553, 26.016, 17.456], [7.222, 15.426, 19.506], [10.11, 15.426, 19.506], [10.11, 18.428, 19.506], [10.11, 21.429, 19.506], [10.11, 24.43, 19.506], [10.11, 27.432, 19.506], [7.222, 18.428, 19.506], [7.222, 21.429, 19.506], [12.998, 24.43, 19.506], [12.998, 27.432, 19.506], [5.777, 13.925, 21.556], [8.666, 13.925, 21.556], [8.666, 16.927, 21.556], [8.666, 19.928, 21.556], [8.666, 22.93, 21.556], [8.666, 25.931, 21.556], [11.554, 16.927, 21.556], [11.554, 19.928, 21.556], [11.554, 22.93, 21.556], [11.554, 25.931, 21.556]]}, "structure_relaxed_by_DFT": {"cell_angstrom": [[5.776, 0.0, 0.0], [2.888, 15.007, 0.0], [0.0, 0.0, 27.056]], "elements": ["B", "B", "B", "B", "B", "B", "B", "B", "B", "Y", "Y", "Y", "B", "B", "B", "B", "B", "B", "B", "B", "B", "B", "B", "B", "B", "B", "B", "B", "B", "B", "Y", "Y", "Y", "B", "B", "B", "B", "B", "B", "B", "B", "B", "B", "B", "B", "B", "B", "B", "B", "B", "B", "Y", "Y", "Y", "B", "B", "B", "B", "B", "B", "B", "B", "B", "B", "B", "B", "B", "B", "B", "B", "B", "B", "Y", "Y", "Y", "B", "B", "B", "B", "B", "B", "B", "B", "B", "Au", "Au", "Au", "Au", "Au", "Au", "Au", "Au", "Au", "Au", "Au", "Au", "Au", "Au", "Au", "Au", "Au", "Au", "Au", "Au", "Au", "Au", "Au", "Au", "Au", "Au", "Au", "Au", "Au", "Au", "Au", "Au", "Au", "Au", "Au", "Au", "Au", "Au", "Au", "Au"], "positions_angstrom": [[3.692, 4.54, 5.501], [6.58, 9.542, 5.501], [3.692, 14.544, 5.501], [2.086, 4.538, 5.502], [4.974, 9.541, 5.502], [7.862, 14.543, 5.502], [5.777, 0.928, 5.5], [2.888, 5.93, 5.5], [5.777, 10.932, 5.5], [2.886, 1.671, 6.113], [5.774, 6.673, 6.113], [2.886, 11.676, 6.113], [4.915, 3.833, 6.274], [2.027, 8.835, 6.274], [4.915, 13.837, 6.274], [0.862, 3.832, 6.275], [3.75, 8.835, 6.275], [6.638, 13.837, 6.275], [5.776, 2.34, 6.273], [2.888, 7.342, 6.273], [5.776, 12.345, 6.273], [0.869, 2.832, 7.724], [3.757, 7.835, 7.724], [6.645, 12.837, 7.724], [4.907, 2.833, 7.724], [2.018, 7.835, 7.724], [4.907, 12.837, 7.724], [5.776, 4.338, 7.724], [2.888, 9.341, 7.724], [5.776, 14.343, 7.724], [5.776, 0.007, 8.303], [2.888, 5.01, 8.303], [5.776, 10.012, 8.303], [2.018, 2.17, 8.683], [4.906, 7.172, 8.683], [7.794, 12.174, 8.683], [3.758, 2.17, 8.683], [6.646, 7.172, 8.683], [3.758, 12.174, 8.683], [2.888, 0.663, 8.683], [5.776, 5.665, 8.683], [2.888, 10.667, 8.683], [3.764, 1.17, 10.121], [6.645, 6.173, 10.088], [3.762, 11.17, 10.112], [2.01, 1.172, 10.12], [4.909, 6.173, 10.088], [7.792, 11.17, 10.113], [2.887, 2.683, 10.088], [5.776, 7.685, 10.088], [2.888, 12.691, 10.117], [5.761, 3.359, 10.499], [2.876, 8.288, 10.51], [5.779, 13.377, 10.632], [4.9, 0.524, 11.124], [2.026, 5.53, 11.015], [4.905, 10.498, 11.075], [0.873, 0.526, 11.122], [3.752, 5.529, 11.015], [6.649, 10.499, 11.076], [2.888, 4.021, 11.004], [5.776, 9.0, 11.039], [2.888, 14.01, 11.102], [3.755, 4.519, 12.425], [6.648, 9.44, 12.495], [3.766, 14.494, 12.548], [2.023, 4.519, 12.425], [4.903, 9.441, 12.493], [7.787, 14.493, 12.549], [5.775, 1.023, 12.585], [2.889, 6.013, 12.465], [5.776, 10.999, 12.523], [2.886, 1.769, 12.799], [5.769, 6.625, 12.72], [2.888, 11.334, 12.804], [4.964, 3.928, 13.331], [2.057, 8.765, 13.442], [4.914, 13.854, 13.573], [0.814, 3.927, 13.33], [3.72, 8.768, 13.442], [6.64, 13.852, 13.576], [5.776, 2.432, 13.487], [2.892, 7.242, 13.565], [5.774, 12.33, 13.552], [7.17, 15.262, 15.362], [10.152, 15.263, 15.36], [10.134, 18.122, 15.272], [10.116, 21.594, 15.318], [10.108, 24.507, 15.453], [10.142, 27.357, 15.258], [7.196, 18.116, 15.271], [7.211, 21.59, 15.32], [12.985, 24.511, 15.457], [12.96, 27.363, 15.258], [5.775, 13.863, 17.456], [8.663, 13.877, 17.349], [8.664, 16.836, 17.398], [8.667, 19.93, 17.231], [8.663, 22.904, 17.423], [8.661, 25.936, 17.412], [11.554, 16.912, 17.416], [11.554, 19.836, 17.168], [11.551, 22.885, 17.5], [11.551, 26.004, 17.402], [7.221, 15.407, 19.397], [10.109, 15.407, 19.397], [10.109, 18.408, 19.397], [10.109, 21.41, 19.397], [10.109, 24.411, 19.397], [10.109, 27.412, 19.397], [7.221, 18.408, 19.397], [7.221, 21.41, 19.397], [12.997, 24.411, 19.397], [12.997, 27.412, 19.397], [5.776, 13.906, 21.447], [8.665, 13.906, 21.447], [8.665, 16.908, 21.447], [8.665, 19.909, 21.447], [8.665, 22.91, 21.447], [8.665, 25.912, 21.447], [11.553, 16.908, 21.447], [11.553, 19.909, 21.447], [11.553, 22.91, 21.447], [11.553, 25.912, 21.447]]}, "notes_on_the_results": {"warnings": ["The ceramic's top, from which the height is taken, is at its highest B, and 0.29 Å above the bare face's. Of the atoms in its outer 1 Å, 7 of 18 B have risen by 0.15 to 0.29 Å and 2 of 3 Y have risen by 0.13 Å. The rest have kept their heights within 0.1 Å."]}, "run_times": ["search of a film's placings with PET-MAD (124 atoms): 130 s on 16 vCPUs (AMD EPYC).", "r²SCAN+rVV10 relaxation of a slab, 5 runs (40 to 124 atoms): 63 to 1,330 s each on 16 vCPUs (AMD EPYC, Intel Xeon)."]}